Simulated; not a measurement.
{"formula": "Ta4Nb2Zn3C3", "space_group": "C2/c", "property": "Bader charges", "method": {"name": "r²SCAN, with Bader's analysis of the density", "program": "our DFT code", "known_error": "In our tests on over 100 crystals, our DFT code's and VASP's mean charges of an element differed by 0.01 e in the median, and by about 0.3 e at most, in perchlorates, where our DFT code's match a calculation with all the electrons."}, "notes": ["A Bader charge is not an oxidation state: in a salt it's usually smaller, and in an alloy it also counts how the atoms share the space.", "Our own script averages the atoms' charges, and gives any maximum of the density on a bond between two like atoms of a non-metal or metalloid to those atoms.", "Electrons between the atoms, as in an electride, count as an atom's unless the density has a maximum there.", "The values leave out spin–orbit coupling."], "structure": {"cell": {"a": 9.342, "b": 5.392, "c": 14.005, "beta": 102.82}, "sites": [["Ta", "8f", 0.1121, 0.0859, 0.0873], ["Ta", "8f", 0.2222, 0.0823, 0.4127], ["Nb", "8f", 0.0514, 0.4175, 0.9072], ["Zn", "4e", 0, 0.9525, 0.25], ["Zn", "8f", 0.1849, 0.3987, 0.2506], ["C", "4c", 0.25, 0.25, 0], ["C", "8f", 0.0836, 0.2496, 0.5]], "relaxed_in": "r²SCAN", "starting_structure": "a calculated one from the Open Quantum Materials Database"}, "values": {"mean_charges_e": {"Ta": 1.32, "Nb": 1.28, "Zn": -0.62, "C": -2.0}, "mean_basin_volumes_Å3": {"Ta": 14.1, "Nb": 14.3, "Zn": 18.0, "C": 11.0}}, "ground_state": {"method": "r²SCAN", "program": "our DFT code", "energy_above_hull_meV_per_atom": 90, "magnetic_order": "none"}, "run_times": {"this_property": ["Our DFT code, r²SCAN single point with Bader charges (24 atoms, 288 k-points): 59 s on 16 vCPUs (Intel Xeon)."]}}